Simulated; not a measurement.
{"formula": "Ti6InGa", "space_group": "Pm-3", "property": "relaxed structure and formation energy", "method": {"name": "r²SCAN", "program": "dft", "known_error": "On alloys and other crystals with few anions or none in our tests, it missed measured formation enthalpies by 0.05 eV per atom and volumes by 1.5% on average. Its competing phases and elements may have used any of our builds. Put on one zero, their energies agreed within 0.13 meV per atom in nine of ten, but about one magnetic run in fifty ended in another state."}, "notes": ["A learned potential took the relaxation's first steps, and DFT finished it. No distortion of lower symmetry was looked for, except any that an order of spins or orbitals brings, so the crystal may be unstable against one.", "The hull is built from a list of measured and predicted phases of these elements, in the same method. Most of those were relaxed by a learned potential and then loosely by DFT, which in a few left the potential's cell as it was.", "In our tests the cohesive energies of 22 transition metals missed by 0.4 eV per atom on average, and a compound carries its elements' errors in proportion.", "The states at the Fermi level are averaged over about 0.1 eV.", "The formation energy is relative to ω-Ti (lower in r²SCAN than its usual form), tetragonal In and α-Ga.", "Our list of phases has no other structure of this formula, so none was compared.", "r²SCAN can give a metal moments that are too large, or that the real one lacks, and can choose the wrong order."], "structure": {"cell": {"a": 5.158}, "sites": [["Ti", "6f", 0.2546, 0, 0.5], ["In", "1a", 0, 0, 0], ["Ga", "1b", 0.5, 0.5, 0.5]], "relaxed_in": "r²SCAN", "before_relaxation": {"source": "a calculated one from the Open Quantum Materials Database", "space_group": "Pm-3", "cell": {"a": 5.143}, "sites": [["Ti", "6f", 0.2549, 0, 0.5], ["In", "1a", 0, 0, 0], ["Ga", "1b", 0.5, 0.5, 0.5]]}}, "values": {"formation_energy_eV_per_atom": -0.244, "energy_above_hull_meV_per_atom": 28, "cohesive_energy_eV_per_atom": 4.41, "band_gap_eV": 0.0, "states_at_fermi_level_per_eV_per_atom": 1.07, "unenhanced_sommerfeld_coefficient_mJ_per_K2_per_mol_of_atoms": 2.53, "density_g_per_cm3": 5.71, "volume_Å3_per_atom": 17.16, "magnetic_order": "antiferromagnetic", "kind_of_order_is_decided_in_this_method": true, "net_moment_μB_per_formula_unit": 0.0, "dimensions_of_bonding": 3, "is_polar": false, "nearest_neighbours_Å": {"Ti–Ti": 2.53, "Ti–Ga": 2.87, "Ti–In": 2.89}, "neighbours": {"Ti": "10 Ti (1 at 2.53, 1 at 2.63 and 8 at 3.16 Å), 2 Ga at 2.87 Å and 2 In at 2.89 Å", "In": "12 Ti at 2.89 Å [icosahedron]", "Ga": "12 Ti at 2.87 Å [icosahedron]"}, "lowest_mixture_of_other_formulas": [{"formula": "Ti3Ga", "space_group": "P6_3/mmc", "share_of_atoms": 0.5, "formation_energy_eV_per_atom": -0.346, "structure_is_from": "the Materials Project"}, {"formula": "Ti3In", "space_group": "I4/mmm", "share_of_atoms": 0.5, "formation_energy_eV_per_atom": -0.197, "structure_is_from": "the Materials Project"}], "energy_above_that_mixture_meV_per_atom": 28}, "notes_on_the_results": {"notes": ["The relaxed crystal is itself among the listed phases, one from OQMD."]}, "run_times": {"relaxation_and_ground_state": ["The learned potential PET-MAD, first guess at the structure, which DFT may not use (8 atoms): 12 s on 4 vCPUs (AMD EPYC).", "r²SCAN single point, 8 runs (8 atoms): from 7 s (432 k-points, light settings) to 47 s (432 k-points, spin-polarised, light settings) on 4 vCPUs, summing to 3.4 min.", "r²SCAN single point, 7 runs (spin-polarised): from 10 s (16 atoms, 6×6×6 k-mesh, light settings) to 48 s (16 atoms, 432 k-points) on 16 vCPUs (AMD EPYC), summing to 2.2 min.", "r²SCAN relaxation, 3 runs (spin-polarised, 5 steps): from 7 s (8 atoms, 250 k-points) to 44 s (16 atoms, 144 k-points) on 16 vCPUs (AMD EPYC), summing to 62 s.", "r²SCAN single point with band energies (16 atoms, 432 k-points, bands at 154 k-points, spin-polarised): 56 s on 16 vCPUs (AMD EPYC).", "Together these used 82 vCPU-minutes."]}}